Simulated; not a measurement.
{"formula": "PbSe", "space_group": "P6_3/mmc", "property": "spin–orbit splittings at the band edges", "method": {"name": "r²SCAN with spin–orbit coupling", "program": "dft", "known_error": "In our tests on 11 semiconductors with no atom heavier than tellurium, r²SCAN's split-off energies were typically 5% under the measured ones (in Carrier and Wei, arXiv:cond-mat/0403409), while its gaps are usually too narrow, and its spin splittings have had only one test against measurement (Sakano et al., arXiv:1205.3005)."}, "notes": ["The bands, and so the gap, were made self-consistent with spin–orbit coupling, with no atom moved.", "The crystal has an inversion, which with time reversal keeps every level twofold, so no band's spins are split.", "The remaining notes are on the crystal's structure and ground state.", "Without spin–orbit coupling, the gap in r²SCAN+rVV10 of a compound of Pb, Bi or Po can be far wider than the real one, as it is in PbTe and Bi₂Te₃.", "With spin–orbit coupling a gap in r²SCAN+rVV10 is usually too narrow, so it needn't be nearer the real one than the gap without."], "values": {"r²SCAN_gap_without_the_coupling_eV": 1.46, "r²SCAN_gap_with_the_coupling_eV": 0.61, "valence_top_at": "H", "conduction_bottom_at": "H", "valence_spin_splitting_meV": 0, "valence_spin_splitting_coefficient_α_eV_Å": 0, "conduction_spin_splitting_meV": 0, "conduction_spin_splitting_coefficient_α_eV_Å": 0}, "measured": ["Measured on PbSe (phase not stated): band gap 0.26 eV (298 K, direct, at L, optical absorption).", "Measured on PbSe (Fm-3m): band gap 0.26 eV (295 K, optical absorption edge).", "Measured on PbSe (phase not stated): band gap 0.27 eV (bulk)."], "structure": {"cell": {"a": 5.148, "c": 6.164}, "sites": [["Pb", "2c", "1/3", "2/3", 0.25], ["Se", "2d", "1/3", "2/3", 0.75]], "relaxed_in": "r²SCAN+rVV10", "starting_structure": "a calculated one from the Alexandria database"}, "ground_state": {"method": "r²SCAN+rVV10", "program": "dft", "energy_above_hull_meV_per_atom": 158, "magnetic_order": "none"}, "notes_on_the_results": {"notes": ["Without the coupling, neither edge is a threefold level that lies clear of the other bands, so no split-off energy is given.", "The remaining notes are on the crystal's structure and ground state.", "The crystal lies 158 meV per atom above another structure of this formula, a measured one (COD 9011360) in space group Fm-3m."]}, "run_times": {"this_property": ["r²SCAN single point, 2 runs (4 atoms): 8 s (100 k-points) and 10 s (294 k-points) on 4 vCPUs (Intel Xeon).", "r²SCAN single point with band energies, 4 runs (4 atoms, 100 k-points): from 7 s (bands at 12 k-points) to 12 s (bands at 59 k-points) on 4 vCPUs (Intel Xeon), summing to 36 s.", "r²SCAN+SOC single point with band energies (4 atoms, 100 k-points, with a search for the band edges over many further k-points): 13 s on 16 vCPUs (Intel Xeon).", "Together these used 7.1 vCPU-minutes."]}}